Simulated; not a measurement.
{"formula": "Y2I3", "space_group": "C2/m", "property": "spin–orbit splittings at the band edges", "method": {"name": "r²SCAN with spin–orbit coupling", "program": "dft", "known_error": "In our tests on 11 semiconductors with no atom heavier than tellurium, r²SCAN's split-off energies were typically 5% under the measured ones (in Carrier and Wei, arXiv:cond-mat/0403409), while its gaps are usually too narrow, and its spin splittings have had only one test against measurement (Sakano et al., arXiv:1205.3005)."}, "notes": ["The bands, and so the gap, were made self-consistent with spin–orbit coupling, with no atom moved.", "The crystal has an inversion, which with time reversal keeps every level twofold, so no band's spins are split.", "Coordinates of k are in the reciprocal axes of the conventional cell."], "caution": "The crystal's structure or ground state is in some doubt; see the notes after the results.", "structure": {"cell": {"a": 18.617, "b": 4.067, "c": 10.879, "beta": 109.92}, "sites": [["Y", "4i", 0.0805, 0, 0.4649], ["Y", "4i", 0.4212, 0, 0.252], ["I", "4i", 0.1438, 0, 0.964], ["I", "4i", 0.294, 0, 0.3678], ["I", "4i", 0.4179, 0, 0.7546]], "relaxed_in": "r²SCAN+rVV10", "starting_structure": "a calculated one from the Alexandria database"}, "values": {"r²SCAN_gap_without_the_coupling_eV": 0.65, "r²SCAN_gap_with_the_coupling_eV": 0.65, "valence_top_at": "near k = (0, 0.17, 0)", "conduction_bottom_at": "near k = (0.06, 0.44, −0.5)", "valence_spin_splitting_meV": 0, "valence_spin_splitting_coefficient_α_eV_Å": 0, "conduction_spin_splitting_meV": 0, "conduction_spin_splitting_coefficient_α_eV_Å": 0}, "ground_state": {"method": "r²SCAN+rVV10", "program": "dft", "energy_above_hull_meV_per_atom": 27, "magnetic_order": "none"}, "notes_on_the_results": {"notes": ["Without the coupling, neither edge is a threefold level that lies clear of the other bands, so no split-off energy is given.", "The remaining notes are on the crystal's structure and ground state.", "At its size, the gap in r²SCAN+rVV10 is typically 20 to 40% too narrow, by our tests, and can be under half the real one."]}, "run_times": {"this_property": ["r²SCAN single point, 2 runs (10 atoms): 12 s (24 k-points) and 31 s (108 k-points) on 4 vCPUs (Intel Xeon).", "r²SCAN single point with band energies (10 atoms, 60 k-points, bands at 116 k-points): 32 s on 16 vCPUs (Intel Xeon).", "r²SCAN single point with band energies, 2 runs (10 atoms, 60 k-points): 20 s (bands at 15 k-points) and 29 s (bands at 37 k-points) on 4 vCPUs (Intel Xeon).", "r²SCAN+SOC single point with band energies (10 atoms, 60 k-points, with a search for the band edges over many further k-points): 20 s on 16 vCPUs (Intel Xeon).", "Together these used 20 vCPU-minutes."]}}